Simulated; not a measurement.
{"formula": "CuMnFeS4", "space_group": "P4_122", "property": "relaxed structure and formation energy", "method": {"name": "r²SCAN", "program": "dft", "known_error": "On magnetic metals in our tests, it missed measured formation enthalpies by 0.08 eV per atom and volumes by 2% on average. Its competing phases and elements may have used any of our builds. Put on one zero, their energies agreed within 0.13 meV per atom in nine of ten, but about one magnetic run in fifty ended in another state."}, "notes": ["A learned potential took the relaxation's first steps, and DFT finished it. No distortion of lower symmetry was looked for, except any that an order of spins or orbitals brings, so the crystal may be unstable against one.", "The hull is built from a list of measured and predicted phases of these elements, in the same method. Most of those were relaxed by a learned potential and then loosely by DFT, which in a few left the potential's cell as it was.", "In our tests the cohesive energies of 22 transition metals missed by 0.4 eV per atom on average, and a compound carries its elements' errors in proportion.", "A label such as S1 counts that element's sites, in the structure's order.", "Our list of phases has no other structure of this formula, so none was compared.", "r²SCAN can give a metal moments that are too large, or that the real one lacks, and can choose the wrong order."], "caution": "Some of these results are doubtful; see the notes after them.", "structure": {"cell": {"a": 6.967, "c": 9.844}, "sites": [["Cu", "4c", 0.2452, 0.2452, 0.375], ["Mn", "4a", 0, 0.2499, 0], ["Fe", "4b", 0.5, 0.2572, 0], ["S", "8d", 0.0147, 0.2461, 0.7613], ["S", "8d", 0.2445, 0.4854, 0.9978]], "relaxed_in": "r²SCAN", "before_relaxation": {"source": "a calculated one from the Open Quantum Materials Database", "space_group": "P4_122", "cell": {"a": 6.779, "c": 9.603}, "sites": [["Cu", "4c", 0.256, 0.256, 0.375], ["Mn", "4a", 0, 0.2504, 0], ["Fe", "4b", 0.5, 0.2442, 0], ["S", "8d", 0.0162, 0.2532, 0.758], ["S", "8d", 0.2563, 0.4773, 0.9872]]}}, "values": {"formation_energy_eV_per_atom": -0.613, "energy_above_hull_meV_per_atom": 46, "cohesive_energy_eV_per_atom": 3.99, "band_gap_eV": 0.0, "states_at_fermi_level_per_eV_per_atom": 0.07, "unenhanced_sommerfeld_coefficient_mJ_per_K2_per_mol_of_atoms": 0.16, "density_g_per_cm3": 4.21, "volume_Å3_per_atom": 17.06, "magnetic_order": "antiferromagnetic", "kind_of_order_is_decided_in_this_method": false, "net_moment_μB_per_formula_unit": 0.0, "dimensions_of_bonding": 3, "is_polar": false, "nearest_neighbours_Å": {"Cu–S": 2.25, "Mn–S": 2.35, "Fe–S": 2.39}, "neighbours": {"Cu": "4 S (2 at 2.25 and 2 at 2.26 Å) [CuS₄ tetrahedron]", "Mn": "6 S (2 at 2.35 and 4 at 2.37 Å) [MnS₆ octahedron, angles 85 to 94°]", "Fe": "6 S (2 at 2.39, 2 at 2.44 and 2 at 2.45 Å) [FeS₆ octahedron, angles 84 to 96°]", "S1": "1 Cu at 2.25 Å, 2 Mn at 2.35 and 2.37 Å and 1 Fe at 2.45 Å", "S2": "1 Cu at 2.26 Å, 1 Mn at 2.37 Å and 2 Fe at 2.39 and 2.44 Å"}, "shortest_distances_of_other_pairs_Å": {"Fe–Fe": 3.43, "Mn–Mn": 3.48, "Mn–Fe": 3.48}, "lowest_mixture_of_other_formulas": [{"formula": "CuMn2S4", "space_group": "Fd-3m", "share_of_atoms": 0.5, "formation_energy_eV_per_atom": -0.788, "structure_is_by_analogy": true}, {"formula": "CuFeS2", "space_group": "I-42d", "share_of_atoms": 0.286, "formation_energy_eV_per_atom": -0.539, "structure_is_from": "the Materials Project"}, {"formula": "FeS2", "space_group": "Pnnm", "share_of_atoms": 0.214, "formation_energy_eV_per_atom": -0.518, "structure_is_from": "the Materials Project"}], "energy_above_that_mixture_meV_per_atom": 46}, "notes_on_the_results": {"notes": ["The states at the Fermi level are averaged over about 0.1 eV. Its bands overlap so little that this average may be what gives it most of them, so they and the Sommerfeld coefficient are only rough.", "Through its 4 S, Cu shares corners with 6 Mn and 6 Fe. Through its 6 S, Mn shares edges with 2 Mn and 4 Fe, and corners with 6 Cu. Through its 6 S, Fe shares edges with 4 Mn and 2 Fe, and corners with 6 Cu.", "The formation energy is relative to fcc Cu, antiferromagnetic δ-Mn (lower in r²SCAN than its usual form), ferromagnetic bcc Fe and orthorhombic S₈.", "The FeS₂ in the mixture lies 11 meV per atom below its usual form, which is in space group Pa-3 (COD 7700358).", "The magnetic order is undecided, since the lowest states are too close to rank with confidence.", "It has no gap, as the valence and conduction bands overlap, by at least 0.04 eV.", "Its bands, in r²SCAN, touch or overlap only slightly, and that functional can close a real gap."]}, "run_times": {"relaxation_and_ground_state": ["The learned potential PET-OMat, first guess at the structure, which DFT may not use (28 atoms): 9 s on 4 vCPUs (Intel Xeon).", "r²SCAN single point (28 atoms, 36 k-points, spin-polarised): 3.4 min on 4 vCPUs (AMD EPYC).", "r²SCAN relaxation, 7 runs (28 atoms, spin-polarised): from 48 s (96 k-points, 5 steps) to 2.2 min (96 k-points, 4 steps) on 16 vCPUs (AMD EPYC), summing to 10 min.", "r²SCAN single point, 2 runs (28 atoms): 33 s (96 k-points, light settings) and 45 s (36 k-points, spin-polarised) on 4 vCPUs (AMD EPYC).", "r²SCAN single point, 55 runs (spin-polarised): from 25 s to 3.6 min (both of those: 28 atoms, 96 k-points, light settings) on 16 vCPUs, summing to 73 min.", "r²SCAN single point with band energies, 2 runs (28 atoms, 245 k-points, spin-polarised): 85 s (bands at 18 k-points) and 2.5 min (bands at 126 k-points) on 16 vCPUs (AMD EPYC).", "Together these used 24 vCPU-hours."]}}